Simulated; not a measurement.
{"formula": "CuMnCr2O6", "space_group": "P1", "property": "Bader charges", "method": {"name": "r²SCAN+U (U = 3 eV on Cu, 1.7 eV on Mn and 1 eV on Cr), with Bader's analysis of the density", "program": "our DFT code", "known_error": "In our tests on over 100 crystals, our DFT code's and VASP's mean charges of an element differed by 0.01 e in the median, and by about 0.3 e at most, in perchlorates, where our DFT code's match a calculation with all the electrons."}, "notes": ["A Bader charge is not an oxidation state: in a salt it's usually smaller, and in an alloy it also counts how the atoms share the space.", "Our own script averages the atoms' charges, and gives any maximum of the density on a bond between two like atoms of a non-metal or metalloid to those atoms.", "The remaining notes are on the crystal's structure and ground state.", "In our tests on ten oxides and oxychlorides of divalent Cu, the gap in r²SCAN with a U missed measured ones by 0.4 eV on average, and was from 1.0 too narrow to 0.4 too wide.", "r²SCAN+U can choose the wrong magnetic order, or give one to a crystal that really has none.", "Where Cu is beyond divalent, the gap and the moments can be false: r²SCAN with a U gave both to LaCuO₃, whose films are paramagnetic metals (Wang et al., arXiv:2504.07369, 2025).", "With a U, an order of the d orbitals can distort a crystal far more than it really does."], "caution": "The crystal's structure or ground state is in some doubt; see the notes after the results.", "values": {"mean_charges_e": {"Cu": 1.24, "Mn": 1.97, "Cr": 1.9, "O": -1.17}, "mean_basin_volumes_Å3": {"Cu": 8.8, "Mn": 6.8, "Cr": 7.6, "O": 11.0}}, "structure": {"cell": {"a": 4.926, "b": 4.991, "c": 5.307, "alpha": 91.51, "beta": 116.51, "gamma": 119.19}, "sites": [["Cu", "1a", 0, 0, 0], ["Mn", "1a", 0.973, 0.4879, 0.4631], ["Cr", "1a", 0.5799, 0.2958, 0.8715], ["Cr", "1a", 0.5915, 0.7998, 0.3891], ["O", "1a", 0.0851, 0.6755, 0.1823], ["O", "1a", 0.085, 0.8863, 0.6733], ["O", "1a", 0.4496, 0.5748, 0.6611], ["O", "1a", 0.5033, 0.4122, 0.1842], ["O", "1a", 0.7744, 0.2108, 0.6549], ["O", "1a", 0.775, 0.0923, 0.1768]], "relaxed_in": "r²SCAN+U (U = 3 eV on Cu, 1.7 eV on Mn and 1 eV on Cr)", "starting_structure": "a calculated one from the Alexandria database"}, "ground_state": {"method": "r²SCAN+U", "program": "our DFT code", "energy_above_hull_meV_per_atom": 19, "magnetic_order": "ferrimagnetic"}, "notes_on_the_results": {"notes": ["The remaining notes are on the crystal's structure and ground state.", "The crystal's relaxation began in space group R3 with 10 atoms in the primitive cell, and didn't keep that symmetry."]}, "run_times": {"this_property": ["Our DFT code, r²SCAN+U single point with Bader charges (10 atoms, 448 k-points, spin-polarised): 81 s on 16 vCPUs (AMD EPYC)."]}}